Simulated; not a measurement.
{"formula": "CaRh2B2", "space_group": "Fddd", "property": "relaxed structure and formation energy", "method": {"name": "r²SCAN", "program": "dft", "known_error": "On alloys and other crystals with few anions or none in our tests, it missed measured formation enthalpies by 0.05 eV per atom and volumes by 1.5% on average."}, "notes": ["A learned potential took the relaxation's first steps, and DFT finished it. No distortion of lower symmetry was looked for, except any that an order of spins or orbitals brings, so the crystal may be unstable against one.", "The hull is built from a list of measured and predicted phases of these elements, in the same method. Most of those were relaxed by a learned potential and then loosely by DFT, which in a few left the potential's cell as it was.", "In our tests the cohesive energies of 22 transition metals missed by 0.4 eV per atom on average, and a compound carries its elements' errors in proportion.", "The states at the Fermi level are averaged over about 0.1 eV.", "The formation energy is relative to fcc Ca, fcc Rh and α-rhombohedral B."], "structure": {"origin_choice": 2, "cell": {"a": 5.923, "b": 9.224, "c": 10.514}, "sites": [["Ca", "8a", 0.125, 0.125, 0.125], ["Rh", "16g", 0.125, 0.125, 0.4946], ["B", "16f", 0.125, 0.4488, 0.125]], "relaxed_in": "r²SCAN", "before_relaxation": {"source": "a measured one from the Crystallography Open Database", "space_group": "Fddd", "origin_choice": 2, "cell": {"a": 5.832, "b": 9.24, "c": 10.606}, "sites": [["Ca", "8a", 0.125, 0.125, 0.125], ["Rh", "16g", 0.125, 0.125, 0.4957], ["B", "16f", 0.125, 0.4495, 0.125]]}}, "values": {"formation_energy_eV_per_atom": -0.696, "energy_above_hull_meV_per_atom": 0, "cohesive_energy_eV_per_atom": 5.77, "band_gap_eV": 0.0, "states_at_fermi_level_per_eV_per_atom": 0.16, "unenhanced_sommerfeld_coefficient_mJ_per_K2_per_mol_of_atoms": 0.38, "density_g_per_cm3": 6.19, "volume_Å3_per_atom": 14.36, "magnetic_order": "none", "dimensions_of_bonding": 3, "is_polar": false, "nearest_neighbours_Å": {"Rh–B": 2.06, "Ca–B": 2.99}, "neighbours": {"Ca": "10 B (2 at 2.99, 4 at 3.09 and 4 at 3.38 Å) and 8 Rh (4 at 3.02 and 4 at 3.26 Å)", "Rh": "4 B (2 at 2.06 and 2 at 2.13 Å), 3 Rh at 2.74 Å and 4 Ca (2 at 3.02 and 2 at 3.26 Å)", "B": "4 Rh (2 at 2.06 and 2 at 2.13 Å) and 5 Ca (1 at 2.99, 2 at 3.09 and 2 at 3.38 Å)"}, "shortest_distances_of_other_pairs_Å": {"Ca–Ca": 3.8}, "lowest_mixture_of_other_formulas": [{"formula": "Ca2Rh5B4", "space_group": "Fmmm", "share_of_atoms": 0.864, "formation_energy_eV_per_atom": -0.693, "structure_is_from": "the Materials Project"}, {"formula": "CaB4", "space_group": "P4/mbm", "share_of_atoms": 0.107, "formation_energy_eV_per_atom": -0.466, "structure_is_from": "the Materials Project"}, {"formula": "Ca3Rh", "space_group": "Pnma", "share_of_atoms": 0.029, "formation_energy_eV_per_atom": -0.305, "structure_is_by_analogy": true}], "energy_above_that_mixture_meV_per_atom": -39}, "measured": ["Measured at an unlisted temperature: a = 5.832 Å, b = 9.240 Å and c = 10.606 Å (Zeitschrift für Naturforschung B 33, 1430, 1978; COD 7209444). The relaxed volume is 0.5% larger. In the measured cell, the relaxed fractional coordinates put every atom within 0.02 Å of its measured place.", "Measured: volume 14.29 Å³/atom (diffraction)."], "notes_on_the_results": {"notes": ["Learned potentials relaxed some other structures of this formula and put them higher, and DFT didn't calculate them. The nearest is in space group I4/mmm, and is estimated to lie about 80 meV per atom higher.", "The relaxed crystal is itself among the listed phases, one from the Materials Project, and the Materials Project or the COD lists a sample in its space group.", "No lower state came from starting with parallel spins.", "It has no gap, as the valence and conduction bands overlap, by at least 0.61 eV."]}, "run_times": {"relaxation_and_ground_state": ["r²SCAN single point, 5 runs (10 atoms): from 9 s (240 k-points, light settings) to 31 s (240 k-points, spin-polarised, light settings) on 4 vCPUs, summing to 95 s.", "r²SCAN relaxation (10 atoms, 256 k-points, 7 steps): 26 s on 16 vCPUs (AMD EPYC).", "r²SCAN single point with band energies, 2 runs (10 atoms, 7×7×7 k-mesh): 12 s (bands at 258 k-points) and 15 s (bands at 849 k-points) on 16 vCPUs.", "r²SCAN single point with band energies, 2 runs (10 atoms, 7×7×7 k-mesh): 7 s (bands at 15 k-points) and 8 s (bands at 33 k-points) on 4 vCPUs (AMD EPYC).", "Together these used 21 vCPU-minutes."]}}